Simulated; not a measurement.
{"formula": "MnPd2Zn", "space_group": "I4/mmm", "property": "Bader charges", "method": {"name": "r²SCAN, with Bader's analysis of the density", "program": "our DFT code", "known_error": "In our tests on over 100 crystals, our DFT code's and VASP's mean charges of an element differed by 0.01 e in the median, and by about 0.3 e at most, in perchlorates, where our DFT code's match a calculation with all the electrons."}, "notes": ["A Bader charge is not an oxidation state: in a salt it's usually smaller, and in an alloy it also counts how the atoms share the space.", "Our own script averages the atoms' charges, and gives any maximum of the density on a bond between two like atoms of a non-metal or metalloid to those atoms.", "Electrons between the atoms, as in an electride, count as an atom's unless the density has a maximum there.", "The remaining notes are on the crystal's structure and ground state.", "r²SCAN can give a metal moments that are too large, or that the real one lacks, and can choose the wrong order."], "values": {"mean_charges_e": {"Mn": 0.88, "Pd": -0.62, "Zn": 0.36}, "mean_basin_volumes_Å3": {"Mn": 10.9, "Pd": 17.3, "Zn": 11.8}}, "structure": {"cell": {"a": 4.063, "c": 6.955}, "sites": [["Mn", "2a", 0, 0, 0], ["Pd", "4d", 0, 0.5, 0.25], ["Zn", "2b", 0, 0, 0.5]], "relaxed_in": "r²SCAN", "starting_structure": "a calculated one from the Open Quantum Materials Database"}, "ground_state": {"method": "r²SCAN", "program": "our DFT code", "energy_above_hull_meV_per_atom": 4, "magnetic_order": "antiferromagnetic"}, "run_times": {"this_property": ["Our DFT code, r²SCAN single point with Bader charges (8 atoms, 720 k-points, spin-polarised): 31 s on 4 vCPUs (AMD EPYC)."]}}